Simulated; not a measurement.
{"formula": "KAg2AsO4", "space_group": "I-42m", "property": "dielectric response", "method": {"name": "r²SCAN perturbation theory, at 0 K", "program": "dft"}, "notes": ["In our tests on crystals that have gaps under 1.5 eV and no Pb or Bi, the electronic permittivity was up to 40% off.", "The indices and the reflectance, at normal incidence, hold well below the gap and above the vibrations, and the polarisability is by Clausius and Mossotti's relation. A single permittivity is a mean over directions, and the single index and the reflectance follow from the mean electronic permittivity. The principal indices are listed lowest first, and the birefringence is their spread.", "Tensors have x along a and y in the plane of a and b, and a Born tensor is that of the atom at its site's listed position, with a row for each direction of the field.", "The listed frequencies are harmonic, at Γ and transverse, with each degenerate set given once, and a negative one is imaginary. Stability away from Γ wasn't calculated.", "The remaining notes are on the crystal's structure and ground state.", "r²SCAN puts Cu's and Ag's filled d levels too high, so such a compound's gap is typically 0.8 to 1.5 eV too narrow, and can close."], "values": {"static_permittivity": null, "electronic_permittivity": 3.76, "ionic_permittivity": null, "refractive_index": 1.94, "principal_refractive_indices": [1.898, 1.959, 1.959], "birefringence": 0.062, "reflectance_below_the_gap": 0.102, "electronic_polarisability_Å3_per_formula_unit": 14.0, "static_permittivity_tensor": null, "electronic_permittivity_tensor": [[3.84, 0, 0], [0, 3.84, 0], [0, 0, 3.6]], "born_charges_e": [{"site": "K", "mean": 1.24, "tensor": [[1.22, 0, 0], [0, 1.22, 0], [0, 0, 1.28]]}, {"site": "Ag", "mean": 1.3, "tensor": [[1.48, -0.12, 0], [0.12, 1.48, 0], [0, 0, 0.94]]}, {"site": "As", "mean": 3.28, "tensor": [[3.16, 0, 0], [0, 3.16, 0], [0, 0, 3.54]]}, {"site": "O", "mean": -1.78, "tensor": [[-1.83, -0.15, -0.46], [-0.15, -1.83, -0.46], [-0.42, -0.42, -1.68]]}], "infrared_active_frequencies_cm-1": [52, 93, 112, 119, 166, 211, 348, 410, 742, 768], "permittivity_that_each_adds": null, "other_optical_frequencies_cm-1": [-36, 286, 332, 374, 772], "highest_polar_longitudinal_frequency_cm-1": 811}, "structure": {"cell": {"a": 5.936, "c": 6.942}, "sites": [["K", "2a", 0, 0, 0], ["Ag", "4d", 0, 0.5, 0.25], ["As", "2b", 0, 0, 0.5], ["O", "8i", 0.1668, 0.1668, 0.6394]], "relaxed_in": "r²SCAN", "starting_structure": "a measured one from the Crystallography Open Database"}, "ground_state": {"method": "r²SCAN", "program": "dft", "energy_above_hull_meV_per_atom": 0, "magnetic_order": "none"}, "notes_on_the_results": {"notes": ["The static permittivity is too unsure to count as a result. A vibration at Γ is imaginary, at 36i cm⁻¹, so in r²SCAN the crystal would distort, unless zero-point motion or heat holds it. The ions' response holds only at a minimum. Moving the atoms along the vibration at 36i cm⁻¹ would lower the space group to I222. As calculated, the static permittivity would be 8.91 in the plane of a and b and 16.7 along c, with a mean of 11.5.", "The lowest optical vibration's kinetic energy is 100% Ag, and the highest one's 100% O."], "on_the_method": {"known_error": "In our tests against measurements, in r²SCAN, electronic permittivities under 5, in transition metals' compounds, were typically 10% off (4 crystals)."}}, "run_times": {"this_property": ["r²SCAN DFPT Γ-point phonons, permittivity and Born charges with their ground state (8 atoms, 5×5×5 k-mesh, further k-points of its own for the field's response): 24 s on 16 vCPUs (AMD EPYC)."]}}